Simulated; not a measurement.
{"formula": "Cs3RbNp2Te6", "space_group": "C2/m", "property": "effective masses", "method": {"name": "r²SCAN+rVV10 without spin–orbit coupling or phonons, as the bare bands' conductivity masses, averaged over each edge's carriers at 300 K", "program": "The DFT code and BoltzTraP2 26.3.1", "known_error": "We have no test on magnets or on bands as narrow as its electrons', whose masses depend strongly on the functional, and whose real carriers often hop as small polarons."}, "notes": ["A carrier's mass is the harmonic mean over directions.", "The distance to the next band is the least at one k-point, among the states within 0.1 eV of the edge.", "The masses are averaged over magnetic domains.", "The moments are held in their order, which a real crystal may have lost at 300 K. Another order, even of nearly the same energy, can halve or double a heavy mass.", "Values are capped at 50 mₑ. A heavier mass is only rough, and the interpolation's noise can make it far too light.", "In reality an actinide's 5f bands are much changed by spin–orbit coupling and by correlation, which are left out, so the figures for any edge that is made of them are only a rough guide.", "The remaining notes are on the crystal's structure and ground state.", "A partly filled 5f shell has several states in r²SCAN, and a calculation can end in one that is up to 0.1 eV per atom above the lowest, with another gap and another ranking of the magnetic orders.", "The ground state's moments on neptunium are the spins alone, without the orbital moments that spin–orbit coupling brings. The real moments on neptunium, and their order, may be quite different, or they may vanish.", "With moments on an open 5f shell, the gap in r²SCAN+rVV10 was typically one to two thirds of HSE06's in our tests, both without spin–orbit coupling, which may narrow them.", "With spin–orbit coupling a gap in r²SCAN+rVV10 is usually too narrow, so it needn't be nearer the real one than the gap without.", "r²SCAN+rVV10 can choose the wrong magnetic order, or give one to a crystal that really has none."], "caution": "Some of these results are doubtful; see the notes after them.", "values": {"electron_mass_mₑ": 46, "electron_masses_by_direction_mₑ": {"at 2° from a": 23, "along b": 50, "at 2° from the normal to the ab plane": "over 50"}, "electron_density_of_states_mass_mₑ": 11, "effective_density_of_conduction_states_at_300_K_per_cm3": 8.6e+20, "distance_to_the_next_conduction_band_of_its_spin_eV": 0.1, "hole_mass_mₑ": 1.4, "hole_masses_by_direction_mₑ": {"along b": 0.6, "along c": 2.2, "normal to the bc plane": "over 50"}, "hole_density_of_states_mass_mₑ": 2.3, "effective_density_of_valence_states_at_300_K_per_cm3": 8.5e+19, "distance_to_the_next_valence_band_of_its_spin_eV": 0.08}, "structure": {"cell": {"a": 22.111, "b": 4.653, "c": 10.509, "beta": 107.94}, "sites": [["Cs", "2a", 0, 0, 0], ["Cs", "4i", 0.3485, 0, 0.667], ["Rb", "2c", 0, 0, 0.5], ["Np", "4i", 0.3282, 0, 0.1635], ["Te", "4i", 0.1752, 0, 0.644], ["Te", "4i", 0.1803, 0, 0.0467], ["Te", "4i", 0.4664, 0, 0.2362]], "relaxed_in": "r²SCAN+rVV10", "starting_structure": "a calculated one from the Alexandria database"}, "ground_state": {"method": "r²SCAN+rVV10", "program": "dft", "energy_above_hull_meV_per_atom": 61, "magnetic_order": "antiferromagnetic"}, "notes_on_the_results": {"notes": ["Electrons: 22.8 mₑ at 2° from a, 49.9 along b and 540 at 2° from the normal to the ab plane, with a harmonic mean of 45.6. Their density-of-states mass, with all bands and valleys, is 10.5 mₑ. At the edge's own wavevector, the next band of its spin lies 0.18 eV higher. Among the states within 0.1 eV of the edge, that vertical distance falls to about 0.10 eV.", "Holes: 0.60 mₑ along b, 2.23 along c and 110 normal to the bc plane, with a harmonic mean of 1.42. Their density-of-states mass, with all bands and valleys, is 2.26 mₑ. At the edge's own wavevector, the next band of its spin lies 0.15 eV lower. Among the states within 0.1 eV of the edge, that vertical distance falls to about 0.08 eV.", "The gap of these bands, 0.52 eV, is well under HSE06's, 1.00, so their edges may be other states than the real ones, or have other shapes.", "The magnetic cell is twice as large as the crystal's primitive cell. That folds the bands, so the next band can be the same one, brought from another wavevector.", "The remaining notes are on the crystal's structure and ground state.", "Against the structure on which the magnetic orders were first compared, the lowest one's relaxation strains the crystal by up to 1.3%.", "The ground state's band edges weren't searched for again with spin–orbit coupling, so its gap with that may be too wide."]}, "run_times": {"this_property": ["r²SCAN+rVV10 single point with band energies, 5 runs (24 atoms, 96 k-points, spin-polarised): from 15 min (bands at 235 k-points) to 29 min (bands at 320 k-points) on 16 vCPUs (Intel Xeon), summing to 2.0 h.", "BoltzTraP2, band interpolation and Boltzmann transport (24 atoms, 24 bands, 495 irreducible k-points): 6 s on 4 vCPUs (AMD EPYC).", "Together these used 32 vCPU-hours."]}}